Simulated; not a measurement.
{"series": "Knocking atoms off bare Ge(100), with buckled dimers (p(2×2)), then modified (added F: 8 in the cell, or 6.3 per nm²), along the normal", "what_changes": "the kicked atoms", "about": "These values are gathered from the members' own records, and the series may have further members that aren't given here. A pair of members is compared in the methods that have both. The methods disagree on it if two put it in opposite orders, each by more than any stated margin, and it's otherwise too close to tell if one is within that margin. Signs are counted likewise. A percentage is null where the mean size is within the margin. Agreement between methods doesn't show that they're right.", "quantities": [{"quantity": "the least kick that takes it off, in eV", "methods_and_checks": ["Molecular dynamics in r²SCAN in VASP, on few k-points, with each threshold found to within 3%. Where surfaces are compared, each has one site, chosen for its few bonds to the host, and beside a foreign atom if any is. It needn't be the easiest site. A group's atoms all get the same velocity, and the threshold for a recoil of just one of them could be quite different. A sample was searched again in other functionals. Three thresholds in r²SCAN were checked against electron-beam damage. A threshold's largest part is the energy to free an atom, which was checked by 24 elements' cohesive energies, without zero-point or spin–orbit terms. In r²SCAN those are a mean of 0.36 eV (6%) off, and the differences between elements 0.51 eV (25%), of which 94% have the right sign. The three thresholds meet the marks that were set beforehand, but those differences miss theirs, of 20%, so a comparison between elemental solids is rough."], "members": [{"member": "F from atom 72, with 1 bond to Ge", "r²SCAN": 5.09}, {"member": "GeF from atom 64, with 3 bonds to Ge", "r²SCAN": 5.91}]}, {"quantity": "the frozen removal energy, in eV", "methods_and_checks": ["In VASP, on few k-points. The energy to take the kicked atoms far away with every atom frozen, theirs and the slab's, as single points on the r²SCAN structure. The slab and the free atoms are each neutral, and each the lowest that a few starting spins led to. The other methods start from r²SCAN's electronic states, and only rVV10 has long-range dispersion. Nothing relaxes, so it's more than a desorption energy. It can't be measured."], "members": [{"member": "F from atom 72, with 1 bond to Ge", "r²SCAN": 4.65, "r²SCAN+rVV10": 4.69, "PBEsol": 5.03, "RPBE": 4.46, "HSE06": 4.5}, {"member": "GeF from atom 64, with 3 bonds to Ge", "r²SCAN": 4.71, "r²SCAN+rVV10": 4.9, "PBEsol": 4.59, "RPBE": 3.71, "HSE06": 4.78}], "agreement": {"margin": 0.1, "all methods": {"on_each_member's_sign": {"agree": 2, "disagree": 0}, "on_each_pair's_order": {"agree": 0, "disagree": 1}}, "r²SCAN+rVV10 against r²SCAN": {"on_each_member's_sign": {"agree": 2, "disagree": 0}, "on_each_pair's_order": {"agree": 0, "disagree": 0, "too_close_to_tell": 1}, "mean_difference": 0.115, "mean_absolute_difference_as_percent_of_the_mean_size": 2.5, "mean_absolute_difference_in_changes_between_members_as_percent_of_their_mean_size": null}, "PBEsol against r²SCAN": {"on_each_member's_sign": {"agree": 2, "disagree": 0}, "on_each_pair's_order": {"agree": 0, "disagree": 0, "too_close_to_tell": 1}, "mean_difference": 0.13, "mean_absolute_difference_as_percent_of_the_mean_size": 5.3, "mean_absolute_difference_in_changes_between_members_as_percent_of_their_mean_size": null}, "RPBE against r²SCAN": {"on_each_member's_sign": {"agree": 2, "disagree": 0}, "on_each_pair's_order": {"agree": 0, "disagree": 0, "too_close_to_tell": 1}, "mean_difference": -0.595, "mean_absolute_difference_as_percent_of_the_mean_size": 12.7, "mean_absolute_difference_in_changes_between_members_as_percent_of_their_mean_size": null}, "HSE06 against r²SCAN": {"on_each_member's_sign": {"agree": 2, "disagree": 0}, "on_each_pair's_order": {"agree": 0, "disagree": 0, "too_close_to_tell": 1}, "mean_difference": -0.04, "mean_absolute_difference_as_percent_of_the_mean_size": 2.4, "mean_absolute_difference_in_changes_between_members_as_percent_of_their_mean_size": null}}}]}